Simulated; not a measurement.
{"formula": "Na2AsBr5", "space_group": "C2", "property": "effective masses", "method": {"name": "r²SCAN+rVV10 without spin–orbit coupling or phonons, as the bare bands' conductivity masses, averaged over each edge's carriers at 300 K", "program": "The DFT code and BoltzTraP2 26.3.1", "known_error": "In our tests against HSE06 with spin–orbit coupling, r²SCAN's mean masses were 8% off for the electrons of 12 semiconductors and 13% off for the holes of nine, which were mostly too light."}, "notes": ["A carrier's mass is the harmonic mean over directions.", "The distance to the next band is the least at one k-point, among the states within 0.1 eV of the edge.", "Values are capped at 50 mₑ. A heavier mass is only rough, and the interpolation's noise can make it far too light.", "Coordinates of k are in the reciprocal axes of the conventional cell.", "The remaining notes are on the crystal's structure and ground state.", "The gap of a halide in r²SCAN+rVV10 is typically 25 to 35% too narrow, by our tests."], "values": {"electron_mass_mₑ": 0.55, "electron_masses_by_direction_mₑ": {"along b": 0.19, "along c": 15, "normal to the bc plane": "over 50"}, "electron_density_of_states_mass_mₑ": 4.0, "effective_density_of_conduction_states_at_300_K_per_cm3": 2e+20, "conduction_bottom_at": "near k = (0, 0.51, 0)", "distance_to_the_next_conduction_band_eV": 1.35, "hole_mass_mₑ": 2.4, "hole_masses_by_direction_mₑ": {"at 5° from c": 1.4, "along b": 2.7, "at 5° from the normal to the bc plane": 7.6}, "hole_density_of_states_mass_mₑ": 3.6, "effective_density_of_valence_states_at_300_K_per_cm3": 1.7e+20, "valence_top_at": "near k = (0.04, 0.46, −0.52)", "distance_to_the_next_valence_band_eV": 0.31}, "structure": {"cell": {"a": 12.916, "b": 5.794, "c": 8.811, "beta": 132.97}, "sites": [["Na", "4c", 0.1928, 0, 0.782], ["As", "2a", 0, 0.0206, 0], ["Br", "2a", 0, 0.4391, 0], ["Br", "4c", 0.0837, 0.9727, 0.3653], ["Br", "4c", 0.2703, 0.9986, 0.1833]], "relaxed_in": "r²SCAN+rVV10", "starting_structure": "a calculated one from the Alexandria database"}, "ground_state": {"method": "r²SCAN+rVV10", "program": "dft", "energy_above_hull_meV_per_atom": 76, "magnetic_order": "none"}, "notes_on_the_results": {"notes": ["Electrons, whose edge lies at a point near k = (0, 0.51, 0): 0.19 mₑ along b, 15.0 along c and 87 normal to the bc plane, with a harmonic mean of 0.55. Their density-of-states mass, with all bands and valleys, is 4.03 mₑ. At the edge's own wavevector, the next band lies 1.65 eV higher. Among the states within 0.1 eV of the edge, that vertical distance falls to about 1.35 eV."]}, "run_times": {"this_property": ["r²SCAN+rVV10 single point with band energies, 5 runs (8 atoms, 45 k-points): from 13 s (bands at 267 k-points) to 25 s (bands at 320 k-points) on 16 vCPUs (Intel Xeon), summing to 96 s.", "r²SCAN+rVV10 single point with band energies (8 atoms, 45 k-points, bands at 1 k-point): 13 s on 4 vCPUs (Intel Xeon).", "BoltzTraP2, band interpolation and Boltzmann transport (8 atoms, 3 bands, 573 irreducible k-points): 6 s on 4 vCPUs (AMD EPYC).", "Together these used 27 vCPU-minutes."]}}